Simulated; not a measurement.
{"formula": "Cs2KBiCl6", "space_group": "P2_1/c", "property": "electric field gradients and quadrupole couplings", "method": {"name": "r²SCAN+rVV10", "program": "dft", "known_error": "In our tests on 74 crystals, 83 quadrupole couplings of various elements lay typically 10% from the measured ones, and within 25% four times in five, though small ones can be far off."}, "notes": ["The gradients are for atoms at rest. Vzz is the tensor's principal value of largest size. A coupling is the size of eQVzz/h, for the isotope's tabulated quadrupole moment Q (Stone, IAEA, INDC(NDS)-0833, 2021, and for Bi arXiv:2503.19488). A site's number counts its element's sites in the structure's order. The gradients are calculated with harder PAW data than usual, which can change the gradients at elements other than Bi by about a tenth.", "Spin–orbit coupling is left out, which can move the gradients at and beside Bi. In our tests it moved some heavy elements' by next to nothing, and Bi's in Bi₂Se₃ by over half.", "The remaining notes are on the crystal's structure and ground state.", "Without spin–orbit coupling, the gap in r²SCAN+rVV10 of a compound of Pb, Bi or Po can be far wider than the real one, as it is in PbTe and Bi₂Te₃.", "With spin–orbit coupling a gap in r²SCAN+rVV10 is usually too narrow, so it needn't be nearer the real one than the gap without."], "caution": "Some of these results are doubtful; see the notes after them.", "structure": {"cell": {"a": 7.664, "b": 8.045, "c": 13.616, "beta": 124.47}, "sites": [["Cs", "4e", 0.2694, 0.0604, 0.751], ["K", "2a", 0, 0, 0], ["Bi", "2d", 0.5, 0, 0.5], ["Cl", "4e", 0.1973, 0.0094, 0.2631], ["Cl", "4e", 0.2429, 0.6849, 0.0341], ["Cl", "4e", 0.3509, 0.2156, 0.0339]], "relaxed_in": "r²SCAN+rVV10", "starting_structure": "a calculated one from the Alexandria database"}, "values": {"sites": {"Cs": {"Vzz_1e21_V_per_m2": 2.89, "asymmetry": 0.72, "isotope": "133Cs", "quadrupole_coupling_size_MHz": 0.24, "highest_NQR_line_MHz": 0.049}, "K": {"Vzz_1e21_V_per_m2": -0.32, "asymmetry": 0.52, "isotope": "39K", "quadrupole_coupling_size_MHz": 0.472, "highest_NQR_line_MHz": 0.246}, "Bi": {"Vzz_1e21_V_per_m2": -1.18, "asymmetry": 0.94, "Vzz_axis": "at 28° to its shortest bond (to Cl)", "isotope": "209Bi", "quadrupole_coupling_size_MHz": 12.0, "highest_NQR_line_MHz": 1.86}, "Cl1": {"Vzz_1e21_V_per_m2": 8.57, "asymmetry": 0.07, "isotope": "35Cl", "quadrupole_coupling_size_MHz": 16.9, "highest_NQR_line_MHz": 8.48}, "Cl2": {"Vzz_1e21_V_per_m2": 8.56, "asymmetry": 0.11, "isotope": "35Cl", "quadrupole_coupling_size_MHz": 16.9, "highest_NQR_line_MHz": 8.47}, "Cl3": {"Vzz_1e21_V_per_m2": 8.77, "asymmetry": 0.14, "isotope": "35Cl", "quadrupole_coupling_size_MHz": 17.3, "highest_NQR_line_MHz": 8.69}}}, "ground_state": {"method": "r²SCAN+rVV10", "program": "dft", "energy_above_hull_meV_per_atom": 10, "magnetic_order": "none"}, "notes_on_the_results": {"notes": ["By Löwdin's projections, Bi's p orbital along the axis of Vzz holds 0.60 electrons, and the two across it 0.60 each on average. These counts move charge from anions to cations, so they compare only between sites with like neighbours, and to about 0.03 electron. In our tests an imbalance of under 0.2 electron followed the gradient poorly.", "Where the asymmetry is near 1, Vzz's sign and axis say little."]}, "run_times": {"this_property": ["r²SCAN+rVV10 single point with electric field gradients (20 atoms, 60 k-points, 800 eV cutoff): 48 s on 16 vCPUs (Intel Xeon).", "r²SCAN+rVV10 single point (20 atoms, 60 k-points): 15 s on 16 vCPUs (AMD EPYC).", "Together these used 17 vCPU-minutes."]}}